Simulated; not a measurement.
{"property": "XPS core-level shifts at a defect", "host": "β-Ga₂O₃", "formula": "Ga2O3", "space_group": "C2/m", "defect": "Be on a site of Ga next to F on a site of O", "symbol": "Be_Ga–F_O(0)", "charge": 0, "series": ["Core-level shifts of Be in β-Ga₂O₃", "Core-level shifts of F in β-Ga₂O₃", "Core-level shifts of the host's atoms around a guest on a site of Ga next to F on a site of O in β-Ga₂O₃"], "method": "Every value is calculated by DFT, and not measured, in the plane-wave PAW program VASP 6.6.1. The cell has 170 sites, on a lattice from r²SCAN in our DFT code, with one mean-value k-point, a cutoff of 410 eV, a finer grid for the density than usual and the PAW files Be_GW, F, Ga_d_GW and O. The start is the lowest state of this charge in an earlier search of many sites, shapes and spins, in r²SCAN and HSE06. Its relaxation is in the meta-GGA r²SCAN, as a closed shell. That state's bonds, charges and core levels are used to choose at most three atoms, within 5.5 Å of the defect. On that structure, r²SCAN, the screened hybrid HSE06 and the GGA PBEsol give each one's binding energy as the difference of two total energies (ΔSCF), without and with a whole core hole. Its electron leaves the cell, the valence electrons relax, and the atoms and the other core electrons are held. The hole has no spin, and there is no spin–orbit coupling. Such an energy holds a constant of the PAW file, so only its shift is given, from a reference in the same supercell. Our own code aligns each cell with the perfect one by its far atoms' core levels, and takes out the potential of a charged defect's images, as Kumagai and Oba's point charges (Phys. Rev. B 89, 195205) in the crystal's calculated static permittivity. Bader charges are from critic2, with the smooth valence density summed in the whole density's basins, so they can differ from all-electron ones. The warm-ups start from neutral atoms' density, which in a charged cell draws a harmless warning from VASP's mixer (BRMIX).", "definitions": "A positive shift is to a higher binding energy. It's that between two peaks of one sample, with one Fermi level, in the limit of few defects. A defect that moves the Fermi level also moves all the peaks together, which isn't counted. A charged defect's own potential is counted, with no screening by free carriers or by a nearby defect of the other sign. The initial-state part is from the Kohn–Sham core level in the ground state, and the screening part is the rest, which is negative where the electrons screen the hole better than at the reference. The final state is the one that an SCF with a closed shell reached, and there are no satellites, widths or intensities. Few atoms lie beside a dilute defect, so a shift doesn't show that its peak could be seen. A small v is a vacancy.", "lab_check": "This method missed its lab check, whose mark was a mean miss of 25%. On 36 shifts of a host's atom with one or two known bonds changed, r²SCAN's mean miss was 0.63 eV, or 56% of the measured shifts' mean size (59% in HSE06 and 52% in PBEsol). Of the 34 that were measured at 0.3 eV or more, it gave 33 the right sign and 1 almost no shift, but it gave the smaller shift of Si–H in silicon the wrong sign. All are lines of O, C, Si, Ge or As, so no metal's line was checked, and none was measured at a lone defect in a bulk crystal. They are of the same bond at a surface, at an interface or in a film, where its strain, screening and charge differ. Our shift was too large in 13 of the 14 where our defect was charged (mostly O–H), and too small in 15 of the 22 where it was neutral. On 6 shifts between two forms of a guest, mostly in heavily doped or implanted samples, r²SCAN's mean miss was 2.55 eV (89%), with every sign right. Most of that miss is from two shifts in SiO₂ between forms of opposite charge, which it made about 2.5 times too large.", "known_error": "In our tests in r²SCAN, a cell about twice as large moved 35 shifts at 16 charged defects by a mean 0.02 eV (1.5% of their mean size) and at most 0.08, and 12 shifts at 6 neutral ones by a mean 0.04 eV (6%) and at most 0.15, at a deep defect in silicon. A cutoff of 600 eV with harder PAW files for the light elements moved 20 shifts by a mean 0.01 eV (0.7%). Like atoms' core levels in the perfect cells differ by up to 0.04 eV, and mostly by under 0.01, so a shift of under 0.1 eV means little. Searching 61 defects again, with three times the random moves, found a lower state at 7 of their 183 stable charges (4%).", "notes": ["For Be 1s, r²SCAN's initial-state shifts are rough, and so are its screening parts. The whole shifts aren't affected."], "lines": [{"line": "Be 1s", "atom": "Be1", "which": "the defect's own Be", "neighbours_in_r²SCAN": "3 O at 1.57 to 1.61 Å", "Bader_charge_in_r²SCAN_e": 1.74, "against": "the line of Be_Ga(-1) in the same crystal", "shift_eV": {"r²SCAN": 0.69, "HSE06": 0.72, "PBEsol": 0.67}, "agreement_between_methods": "The three methods agree on the sign. They span 0.05 eV, or 7% of their mean size.", "parts_in_r²SCAN_eV": {"initial_state": 0.47, "screening": 0.22}, "alignment_and_images_included_in_r²SCAN_eV": 0.29, "reference_sites_in_r²SCAN": [{"neighbours": "4 O at 1.65 to 1.83 Å", "Bader_charge_e": 1.74}]}, {"line": "F 1s", "atom": "F2", "which": "the defect's own F", "neighbours_in_r²SCAN": "2 Ga at 2.02 Å, 1 Be at 2.31 Å and 1 O at 2.59 Å", "Bader_charge_in_r²SCAN_e": -0.8, "against": "the line of F_O(+1) in the same crystal", "shift_eV": {"r²SCAN": -1.34, "HSE06": -1.38, "PBEsol": -1.27}, "agreement_between_methods": "The three methods agree on the sign. They span 0.11 eV, or 8% of their mean size.", "parts_in_r²SCAN_eV": {"initial_state": -1.39, "screening": 0.05}, "alignment_and_images_included_in_r²SCAN_eV": -0.36, "reference_sites_in_r²SCAN": [{"neighbours": "3 Ga at 1.93 to 2.18 Å", "Bader_charge_e": -0.79}]}, {"line": "O 1s", "atom": "O5", "which": "the O whose bonds the defect changes most, or one of several such, which is on or near a site of its own, 1.6 Å from the nearest part of the defect", "neighbours_in_r²SCAN": "1 Be at 1.61 Å and 3 Ga at 2.03 to 2.07 Å", "Bader_charge_in_r²SCAN_e": -1.44, "against": "the line of O on the same kind of site in the perfect crystal", "shift_eV": {"r²SCAN": -0.33, "HSE06": -0.34, "PBEsol": -0.33}, "shift_from_the_mean_line_of_all_its_sites_eV": {"r²SCAN": -0.22, "HSE06": -0.24, "PBEsol": -0.22}, "agreement_between_methods": "The three methods agree on the sign. They span 0.01 eV, or 3% of their mean size.", "parts_in_r²SCAN_eV": {"initial_state": -0.5, "screening": 0.17}, "alignment_and_images_included_in_r²SCAN_eV": -0.07, "reference_sites_in_r²SCAN": [{"is_this_atom's": true, "share": 0.33, "neighbours": "4 Ga at 1.87 to 2.08 Å", "Bader_charge_e": -1.31, "shift_from_the_mean_eV": 0.1}, {"share": 0.33, "neighbours": "3 Ga at 1.84 to 1.94 Å", "Bader_charge_e": -1.3, "shift_from_the_mean_eV": 0.12}, {"share": 0.33, "neighbours": "3 Ga at 1.84 to 1.94 Å", "Bader_charge_e": -1.3, "shift_from_the_mean_eV": -0.22}]}], "structure_in_r²SCAN": {"shape": "One Be lies 0.47 Å from a 4-fold site of Ga, with 3 O at 1.57 to 1.61 Å. One F lies on a 3-fold site of O, with 2 Ga at 2.02 Å, 1 Be at 2.31 Å and 1 O at 2.59 Å. Those two atoms are 2.31 Å apart. The site of Ga that holds Be is of kind 1 of 2, which has 4 O at 1.84 to 1.87 Å in the perfect crystal. The site of O that holds F is of kind 3 of 3, which has 3 Ga at 1.84 to 1.94 Å in the perfect crystal.", "largest_force_eV_per_Å": 0.03, "triplet_above_the_closed_shell_at_this_structure_and_k_point_eV": 3.62, "nearest_and_most_shifted_atoms": {"columns": "atom, x, y and z (Å from the defect's middle), Bader charge (e), and initial-state shift (eV; Be 1s, F 1s, Ga 2p and O 1s) from its own site in the perfect crystal, or for one of the defect's own atoms from its reference", "rows": ["Be1 0.295 0.000 1.114 +1.74 +0.47", "F2 -0.295 0.001 -1.114 -0.80 -1.39", "O3 1.090 -1.351 0.972 -1.42 -0.45", "O4 1.091 1.350 0.973 -1.42 -0.45", "O5 -1.078 0.000 1.958 -1.44 -0.50", "Ga6 0.069 -1.563 -2.338 +2.02 +0.25", "Ga7 0.064 1.566 -2.340 +2.01 +0.25", "O8 0.223 0.002 -3.650 -1.30 +0.22", "O9 1.934 1.506 -1.935 -1.29 +0.09", "O10 1.937 -1.508 -1.933 -1.29 +0.10", "O11 -1.830 -1.500 -2.943 -1.31 +0.11", "O12 -1.833 1.503 -2.948 -1.31 +0.12", "Ga13 0.165 2.906 0.661 +1.91 -0.08", "Ga14 0.167 -2.909 0.663 +1.91 -0.08", "O15 -0.297 -3.007 -1.120 -1.30 +0.01", "O16 -0.299 3.008 -1.122 -1.30 +0.01"]}, "references": {"Be_Ga(-1)": "One Be lies on a 4-fold site of Ga, with 4 O at 1.65 to 1.83 Å. The site of Ga that holds Be is of kind 1 of 2, which has 4 O at 1.84 to 1.87 Å in the perfect crystal.", "F_O(+1)": "One F lies on a 3-fold site of O, with 3 Ga at 1.93 to 2.18 Å. The site of O that holds F is of kind 3 of 3, which has 3 Ga at 1.84 to 1.94 Å in the perfect crystal."}, "primitive_cell_Å": ["0.0000 3.0398 0.0000", "-1.3888 0.0000 5.6410", "6.1283 -1.5199 0.0022"], "supercell_matrix": [[-2, -2, -1], [-4, 1, 0], [1, -1, -2]], "nearest_image_Å": 12.6}, "run_times": ["r²SCAN relaxation in VASP, with core levels and a triplet's single point, 3 runs (170 atoms): 1,579 to 2,026 s each on 16 vCPUs (AMD EPYC).", "r²SCAN relaxation of the perfect cell in VASP, with core levels (170 atoms): 1,010 s on 16 vCPUs (AMD EPYC).", "r²SCAN single point in VASP, and its Bader charges in critic2, 4 runs (170 atoms): 459 to 905 s each on 16 vCPUs (AMD EPYC, Intel Xeon).", "r²SCAN single points without a core hole and with each, in VASP, from a semilocal warm-up, 4 runs (170 atoms): 901 to 1,747 s each on 16 vCPUs (AMD EPYC, Intel Xeon).", "HSE06 single point without a core hole, in VASP, from a semilocal warm-up, 4 runs (170 atoms): 2,408 to 2,837 s each on 16 vCPUs (AMD EPYC, Intel Xeon).", "HSE06 single point with a core hole, in VASP, from a semilocal warm-up, 8 runs (170 atoms): 2,647 to 3,815 s each on 16 vCPUs (AMD EPYC, Intel Xeon).", "PBEsol single points without a core hole and with each, in VASP, from a semilocal warm-up, 4 runs (170 atoms): 457 to 1,036 s each on 16 vCPUs (AMD EPYC, Intel Xeon).", "PBEsol single point without a core hole, in VASP, from a semilocal warm-up (170 atoms): 371 s on 16 vCPUs (AMD EPYC)."]}